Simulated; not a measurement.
{"formula": "BaZn3(BO3)2F2", "space_group": "P-3", "property": "vacancy", "of": {"defect": "Ba vacancy", "charge": 0}, "method": {"name": "r²SCAN supercell, relaxed in a fixed cell", "program": "dft", "known_error": "In 25 pure metals the vacancy's energy was 0.3 eV from the measured one on average and up to 1.1 eV off, and five vacancies other than O's in compounds with a gap were 0.2 to 1.1 eV too low; no alloy or metallic compound was checked, and of magnetic compounds only two oxides, whose O vacancies were 0.3 and 0.9 eV too high."}, "notes": ["It is in a supercell of 126 atoms that repeats every 11.4 Å.", "In the compound the chemical potential of Ba is at most its element's, and wherever it is lower, the vacancy costs less by as much.", "Only the neutral defect was calculated, though in a crystal with a gap a charged one may cost less.", "The remaining notes are on the crystal's structure and ground state.", "The gap in r²SCAN is typically 20 to 30% too narrow, by our tests."], "caution": "Some of these results are doubtful; see the notes after them.", "structure": {"cell": {"a": 4.89, "c": 7.695}, "sites": [["Ba", "1a", 0, 0, 0], ["Zn", "1b", 0, 0, 0.5], ["Zn", "2d", "1/3", "2/3", 0.289], ["B", "2d", "1/3", "2/3", 0.6718], ["O", "6g", 0.0721, 0.3683, 0.67], ["F", "2d", "1/3", "2/3", 0.0318]], "relaxed_in": "r²SCAN", "starting_structure": "a calculated one from the Open Quantum Materials Database"}, "values": {"formation_energy_with_its_atom_put_in_its_element_eV": 11.08, "the_same_with_no_atom_moved_eV": 12.62, "element_as": "bcc Ba (space group Im-3m)", "change_of_net_moment_muB": 2.0}, "ground_state": {"method": "r²SCAN", "program": "dft", "energy_above_hull_meV_per_atom": 12, "magnetic_order": "none"}, "notes_on_the_results": {"notes": ["Relaxing moves the nearest atoms: 6 F by 0.23 Å outwards; 6 O by 0.15 Å outwards.", "The crystal's gap in r²SCAN is 4.35 eV, and the vacancy leaves 2.0 holes in the valence band or near it.", "Many real oxides, nitrides and halides trap a hole on one or two anions beside a cation's vacancy, and a functional without exact exchange tends to spread it. So such a vacancy's empty levels may lie much deeper in the gap, and nothing here shows that it is a shallow acceptor.", "A learned potential (PET-OMat) gave DFT its first guess, and found no other low minimum by pushing the atoms around this vacancy. Four further starting structures for DFT had a new bond between two of the vacancy's anions. Those gave no clearly lower form. Also relaxed: the same site from a starting structure with bonded anions, 1.03 eV higher (its largest move is O's 1.37 Å and its shortest new contact is B–F at 1.39 Å); the same site from a starting structure with bonded anions, 2.03 eV higher (its largest move is F's 2.22 Å and its shortest new contact is F–O at 1.44 Å); the same site from a starting structure with bonded anions, 2.28 eV higher (its largest move is F's 1.05 Å and its shortest new contact is F–O at 1.53 Å)."]}, "run_times": {"this_property": ["The learned potential PET-OMat, relaxations of a supercell with a vacancy (125 atoms, 1 defect position): 1.9 min on 16 vCPUs (AMD EPYC).", "r²SCAN relaxation in a fixed cell, 8 runs (4 k-points): from 13 s (125 atoms, 5 steps) to 2.1 min (125 atoms, 13 steps) on 16 vCPUs, summing to 8.6 min.", "r²SCAN single point, 16 runs (125 atoms, spin-polarised): from 21 s to 1.8 min (both of those: 4 k-points) on 16 vCPUs, summing to 14 min.", "r²SCAN single point, 2 runs (14 atoms): 5 s (36 k-points) and 11 s (243 k-points) on 4 vCPUs (AMD EPYC).", "Together these used 6.5 vCPU-hours.", "Its runs, timed or not, include those on the perfect crystal, but not any shared ones behind its element's energy."]}}